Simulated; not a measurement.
{"formula": "MgZnSn2As4", "space_group": "I-4", "property": "point defect", "of": {"defect": "Mg on Zn's site"}, "method": {"name": "HSE06 supercell at one k-point, with the atoms held where r²SCAN+rVV10 left them after a search in PBEsol, and corrected for its size", "program": "VASP 6.6.1, with our DFT code for the band gap and the permittivities, and pydefect 0.10.1 for the correction", "known_error": "This sort of defect wasn't checked systematically, but donors' levels deeper than 0.1 eV were 0.3 eV from measured ones on average, and anion vacancies' 0.5 eV."}, "notes": ["Charges from +2 to −2 were calculated, in a supercell of 48 atoms whose images lie 11.1 Å apart. There, at one mean-value k-point, away from Γ, VASP relaxed twelve defect structures with PBEsol, and then, with r²SCAN+rVV10, the best at each charge that the defect held. A relaxation stops, often at its first step in the second functional, once it is predicted to gain under 4 meV more in the first or 8 meV in the second, and that gain is counted. One that runs out of steps may have up to 50 meV left. The size correction (after Kumagai and Oba) uses a static permittivity of 13.6 to 14.1 by axis.", "An electron that might trap itself beside it wasn't sought. Only the nearest neighbours are listed, so longer bonds may be left out."], "caution": "The crystal's structure or ground state is in some doubt; see the notes after the results.", "structure": {"cell": {"a": 5.942, "c": 11.848}, "sites": [["Mg", "2a", 0, 0, 0], ["Zn", "2c", 0, 0.5, 0.25], ["Sn", "2b", 0, 0, 0.5], ["Sn", "2d", 0, 0.5, 0.75], ["As", "8g", 0.2376, 0.2593, 0.1288]], "relaxed_in": "r²SCAN+rVV10", "starting_structure": "a calculated one from the Open Quantum Materials Database"}, "values": {"host_band_gap_eV": 0.97, "stable_charges": [0], "transition_levels": []}, "ground_state": {"method": "r²SCAN+rVV10", "program": "our DFT code", "energy_above_hull_meV_per_atom": 8, "magnetic_order": "none"}, "notes_on_the_results": {"notes": ["VASP then ran HSE06 on one of the defect's structures and on the perfect cell, with the atoms held. Those are the states that were stable in r²SCAN or might become so, and the hybrid hasn't tested any other charge. The valence-band top is the perfect cell's highest level, moved by r²SCAN's step from its k-point to the true top, and the gap of 1.0 eV is HSE06's by our DFT code. These values leave out spin–orbit coupling, which narrows the ground state's gap by 0.08 eV.", "The defect is neutral at every Fermi level, with no level found in the gap. No positive state was found to be stable in the gap. No negative state was found to be stable in the gap.", "Counting from the valence-band top, the study from r²SCAN+rVV10's energies, in the same gap, has no level in the gap.", "At a charge of 0, it has 4 As at 2.59 Å, where Zn had 4 As at 2.47 Å.", "The remaining notes are on the crystal's structure and ground state.", "At its size, the gap in r²SCAN+rVV10 is typically 20 to 40% too narrow, by our tests, and can be under half the real one."]}, "run_times": {"this_property": ["Our DFT code, r²SCAN single point, 2 runs (8 atoms): 8 s (4×4×4 k-mesh) and 13 s (200 k-points) on 4 vCPUs.", "Our DFT code, r²SCAN single point with band energies, 3 runs (8 atoms): from 9 s (5×5×5 k-mesh, bands at 4 k-points) to 29 s (128 k-points, bands at 97 k-points) on 4 vCPUs (AMD EPYC), summing to 49 s.", "Our DFT code, HSE06 single point with band energies (8 atoms, 75 k-points, bands at 1 k-point): 51 s on 16 vCPUs (AMD EPYC).", "Our DFT code, r²SCAN DFPT Γ-point phonons, permittivity and Born charges with their ground state (8 atoms, 200 k-points, further k-points of its own for the field's response): 2.3 min on 16 vCPUs (AMD EPYC).", "pydefect, finite-size charge corrections, 11 runs: 2 s each on 4 vCPUs (AMD EPYC), summing to 22 s.", "Its runs, timed or not, include those on the perfect crystal, and the semilocal search for the defect's structures."]}}